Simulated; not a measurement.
{"property": "binding of a point defect to a dislocation", "host": "Si", "host_structure": "diamond-cubic", "dislocation": "90° Shockley partial", "burgers_vector": "1/6⟨112⟩, 2.22 Å long", "line": "⟨110⟩", "glide_plane": "{111}", "form": "glide set, with the single-period reconstruction, which in r²SCAN lies 0.06 eV/Å above the lowest form found", "defect": "interstitial Pd", "series": ["Interstitials at the 90° Shockley partial (single period) in Si, by defect", "Interstitial Pd at the dislocations of Si, by dislocation", "Interstitial Pd at the 90° Shockley partial (single period) in diamond-cubic elements, by host"], "definition": "The defect's energy in the perfect crystal less that at its best place found at the core, each over the same cell without it, so that a positive value means attraction. The defect is defined by the atoms added and removed, and may take any shape. The main value has the Fermi level at the middle of each method's own gap, and on each side the charge that HSE06 makes stable there, among those found. The cores' own bands keep their filling.", "cell": "A periodic cell of 576 atoms, 15.4 Å long along the line, has two straight dislocations of opposite sign, joined by a ribbon of intrinsic stacking fault. Each lies 19 Å from the nearest other, and the cell was strained to cancel its mean stress, except along the line. One dislocation takes the defect.", "method": "Plane-wave PAW DFT in our DFT code, at 0 K, with no vibrations or spin–orbit coupling. Every run has a cutoff of 330 eV (the middle of its fade, and below the program's default for many elements) and Gaussian smearing of 0.01 eV. r²SCAN relaxed the structures, at its own lattice. The values in HSE06 and a dielectric-dependent r²SCAN hybrid (8.5% exact exchange, which is 1/ε∞ in r²SCAN) are single points on those. Each supercell's energy follows our DFT code's search for lower electronic states, magnetic ones included. The reference is a perfect supercell of 576 atoms with the same length along the line. Forces are under 0.02 eV/Å, at the k-point (¼, ¼, ¼). Charged cells have Kumagai and Oba's correction, with r²SCAN's static permittivity (a mean of 11.7), and the two cells are aligned by the potential at the atoms farthest from the cores. A charge counts only where our own test finds its carriers bound to the defect, and not spread through the cell or along a core. A carrier that only a hybrid's own relaxation would trap is missed.", "search": "At the core the learned potential PET-MAD made 96 relaxations, from unlike hollows and other places and from random leaps. At each charge of the main search another learned potential relaxed 76 starts. In 32 more in all, the interstitial had changed places with a near atom. DFT relaxed 8 structures: the lowest of those, and at other charges its own lowest. The perfect crystal was searched likewise, with 5 in DFT.", "known_errors": "This kind of calculation missed its small check against measurements. In Si, r²SCAN binds neutral O 44% and neutral B 90% more strongly than measured, and neutral Au 53% more weakly, though measurements average over sites. A weaker check of sites, mostly against images of nitride alloys, passed with 9 of 10: in eight cases in GaN, AlN and diamond (four from one experiment) r²SCAN puts the solute on the observed side of the core, as its size alone would, and in GaN it picks the dislocation that gathers more Al, but not the one that gathers more Mg. Binding energies in other hosts, and the charge levels, are unchecked. In 15 repeats, a cell with 1.8 times the atoms changed r²SCAN's binding by 0.025 eV (3%) on average, and by up to 0.08 eV (20%) for a charged dopant in GaAs. In 5, a longer line changed it by 0.016 eV (1%) on average. In 29 random cases, two searches from different seeds, one twice as wide and neither with exchanges of atoms, gave main values within 0.05 eV in 25. For a vacancy and an interstitial in SiC they differed by 0.6 and 0.7 eV (19 and 66%). In 6 cases the energy at some charge differed by over 0.1 eV, so the other charges and the levels are less sure. On 67 bindings in 14 semiconductors, r²SCAN in VASP differed by 0.024 eV (2%) on average, and at most by 0.18 eV (43%), for Cu in InP. That leaves out five in which VASP ended in another spin state, and those in which it gave no value. In 58 tests of r²SCAN, PBEsol and RPBE on small cells, these settings gave forces within 0.5% of those at 600 eV with the default cores.", "doubts": ["Some of these results are doubtful; see the notes after them."], "charge": {"at_the_core": 0, "in_the_perfect_crystal": 0}, "binding_energy_eV": {"r²SCAN": 0.85, "HSE06": 0.85, "dielectric-dependent r²SCAN hybrid": 0.86}, "agreement": "All find attraction. They span 0.01 eV, or 1% of their mean size.", "by_charge": {"+2": {"r²SCAN at the core": "not calculated", "r²SCAN in the perfect crystal": "leaves holes in a band"}, "0": {"r²SCAN at the core": "7 Si at 2.43–2.66 Å, 0.0 μB", "r²SCAN in the perfect crystal": "10 Si at 2.46–2.76 Å, 0.0 μB", "binding_eV": {"r²SCAN": 0.85, "HSE06": 0.85}}, "−2": {"r²SCAN at the core": "leaves electrons in a band", "r²SCAN in the perfect crystal": "leaves electrons in a band"}}, "charge_levels": {"about": "Transitions between the charges that count, in eV above the perfect crystal's valence edge, so with no shallow, hydrogen-like ones. HSE06 has only the charges that r²SCAN makes stable in or near its gap, at the core or in the crystal. The core's are given only within the window in which the clean core stays neutral, as judged by the clean array's bands and by opening a bond to trap two carriers.", "r²SCAN": {"crystal's_gap": 0.77, "in_the_perfect_crystal": "none found", "window": [0.08, 0.59], "at_the_core": "none found", "binding_eV_with_the_Fermi_level_at_the_window's_ends": [0.85, 0.85]}, "HSE06": {"crystal's_gap": 1.15, "in_the_perfect_crystal": "none found", "window": [0.1, 0.98], "at_the_core": "none found", "binding_eV_with_the_Fermi_level_at_the_window's_ends": [0.85, 0.85]}}, "by_place": {"about": "r²SCAN's binding at each unlike place that it relaxed, with the charge 0 there and in the perfect crystal.", "columns": ["x from the core's middle (Å)", "y", "the clean site's volume (% over the crystal's)", "nearest atoms", "binding (eV)"], "rows": [[0.1, 1.2, 2.9, "7 Si at 2.43–2.66 Å", 0.85], [-0.1, -0.1, -0.7, "6 Si at 2.39–2.80 Å", 0.83], [3.4, 1.3, 1.7, "6 Si at 2.42–2.65 Å", 0.81], [-0.5, 2.0, 3.9, "8 Si at 2.45–2.81 Å", 0.59], [0.0, 1.6, 2.7, "7 Si at 2.41–2.92 Å", 0.57]]}, "structures_in_r²SCAN": {"about": "Of the main states. Atoms are given in Å from the guest, with z along the line, and at the core y normal to {111}. The crystal's nearest neighbours are 2.36 Å apart. An interstitial's clean site is the six nearest atoms of the clean cell. A Löwdin charge depends on its basis, and suits only a comparison of the two places.", "clean_core": {"period_ang": 3.85, "in_7.70_ang_of_line": {"rings_of_3_4_5_or_7_atoms": {"5": 2, "7": 6}, "atoms_without_their_four_usual_neighbours": {}}, "shortest_and_longest_bonds_ang": {"Si–Si": [2.31, 2.45]}, "least_and_greatest_bond_angle_deg": [97, 134]}, "at_the_core": {"ang_from_the_core's_middle": 1.2, "side": "away from the extra half-plane (stretched)", "clean_site's_Voronoi_volume_percent_over_the_crystal's": 2.9, "electron's_potential_energy_at_the_clean_site_over_the_far_atoms'_eV": -0.19, "nearest_atoms": "7 Si at 2.43–2.66 Å", "host_atoms_that_moved_over_0.3_bonds": 0, "Lowdin_charge_e": 0.42, "moment_added_to_the_cell_muB": 0.0, "atoms": ["Pd 0.00 0.00 0.00", "Si -2.24 -0.81 0.49", "Si 1.14 -1.70 1.36", "Si 2.25 -0.79 -0.77", "Si -1.84 1.56 0.71", "Si 0.63 2.28 0.88", "Si -1.03 -1.68 -1.62", "Si 1.83 1.59 -1.09", "Si -1.15 -1.76 2.30", "Si 1.23 -1.74 -2.60", "Si 1.84 1.58 2.84", "Si 0.58 2.31 -3.01", "Si -1.75 1.56 -3.16", "Si 2.19 -0.77 3.19", "Si -2.90 2.38 -1.23", "Si -2.09 -0.78 -3.47"]}, "in_the_perfect_crystal": {"nearest_atoms": "10 Si at 2.46–2.76 Å", "host_atoms_that_moved_over_0.3_bonds": 0, "Lowdin_charge_e": 0.43, "moment_added_to_the_cell_muB": 0.0, "relaxation_volume_from_the_cell's_pressure_ang3": 7.8, "atoms": ["Pd 0.00 0.00 0.00", "Si -2.31 -0.83 0.00", "Si 0.01 2.46 0.00", "Si 1.17 -0.82 2.00", "Si 1.17 -0.82 -2.00", "Si -2.23 1.58 0.00", "Si -1.11 -1.59 1.94", "Si 1.13 1.58 1.94", "Si -1.11 -1.59 -1.94", "Si 1.13 1.58 -1.94", "Si 2.25 -1.59 0.00"]}}, "notes_on_the_results": {"doubts": ["With the guest taken out again, the dislocation relaxed up to 0.42 eV below the clean cell in r²SCAN. In every method such a fall is taken off the binding of each state whose core has changed in that way, which the main one's hasn't. A state that is only about halfway there is unsure by the whole fall, and a level includes any difference between its two charges' falls."]}, "run_times": ["r²SCAN relaxation of the host alone in the dipole's cell, with a search for lower electronic states, in our DFT code (576 atoms): 340 s on 32 vCPUs (AMD EPYC).", "a search of a defect's sites and shapes, with the learned potential PET-MAD, 2 runs (576 atoms): 228 to 550 s each on 16 vCPUs (AMD EPYC).", "r²SCAN relaxation of the defect in the dipole's cell, with a search for lower electronic states, in our DFT code, 8 runs (577 atoms): 37 to 99 s each on one H100.", "relaxations with a learned potential, and not DFT, 8 runs (577 atoms): 5 to 15 s each on one shared H100.", "r²SCAN relaxation of the host after the guest has left, in the dipole's cell, with a search for lower electronic states, in our DFT code, 2 runs (576 atoms): 25 s each on one H100.", "HSE06 single point of the defect in the dipole's cell, with a search for lower electronic states, in our DFT code (577 atoms): 54 s on one H100.", "HSE06 single point of the host alone in the dipole's cell, with a search for lower electronic states, in our DFT code (576 atoms): 47 s on one H200.", "r²SCAN relaxation of carriers that the clean core traps, in the dipole's cell, with a search for lower electronic states, in our DFT code, 2 runs (576 atoms): 328 to 1,663 s each on 32 vCPUs (AMD EPYC).", "dielectric-dependent r²SCAN hybrid single point of the defect in the dipole's cell, with a search for lower electronic states, in our DFT code (577 atoms): 68 s on one H100.", "dielectric-dependent r²SCAN hybrid single point of the host alone in the dipole's cell, with a search for lower electronic states, in our DFT code (576 atoms): 59 s on one H200.", "r²SCAN relaxation of the host alone in the perfect supercell, with a search for lower electronic states, in our DFT code (576 atoms): 321 s on 32 vCPUs (AMD EPYC).", "r²SCAN relaxation of the defect in the perfect supercell, with a search for lower electronic states, in our DFT code, 5 runs (577 atoms): 36 to 53 s each on one H100.", "HSE06 single point of the defect in the perfect supercell, with a search for lower electronic states, in our DFT code (577 atoms): 53 s on one H100.", "HSE06 single point of the host alone in the perfect supercell, with a search for lower electronic states, in our DFT code (576 atoms): 47 s on one H100.", "dielectric-dependent r²SCAN hybrid single point of the defect in the perfect supercell, with a search for lower electronic states, in our DFT code (577 atoms): 66 s on one H100.", "dielectric-dependent r²SCAN hybrid single point of the host alone in the perfect supercell, with a search for lower electronic states, in our DFT code (576 atoms): 56 s on one H200."]}